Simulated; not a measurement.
{"formula": "SrAc2S4", "space_group": "I-42d", "property": "spin–orbit splittings at the band edges", "method": {"name": "r²SCAN with spin–orbit coupling", "program": "dft", "known_error": "In our tests on 11 semiconductors with no atom heavier than tellurium, r²SCAN's split-off energies were typically 5% under the measured ones (in Carrier and Wei, arXiv:cond-mat/0403409), while its gaps are usually too narrow, and its spin splittings have had only one test against measurement (Sakano et al., arXiv:1205.3005)."}, "notes": ["The bands, and so the gap, were made self-consistent with spin–orbit coupling, with no atom moved.", "Coordinates of k are in the reciprocal axes of the conventional cell.", "The remaining notes are on the crystal's structure and ground state.", "The gap in r²SCAN+rVV10 is typically 20 to 30% too narrow, by our tests."], "structure": {"cell": {"a": 8.993, "c": 8.989}, "sites": [["Sr", "4a", 0, 0, 0], ["Ac", "8d", 0.3693, 0.25, 0.125], ["S", "16e", 0.0747, 0.176, 0.3027]], "relaxed_in": "r²SCAN+rVV10", "starting_structure": "a guess, made by putting other elements into another crystal's structure, and relaxing or resizing it with learned potentials"}, "values": {"r²SCAN_gap_without_the_coupling_eV": 2.89, "r²SCAN_gap_with_the_coupling_eV": 2.86, "valence_top_at": "near k = (0.01, 0.01, 0)", "conduction_bottom_at": "near k = (0.01, 0.01, 0)", "valence_spin_splitting_meV": 0, "valence_spin_splitting_coefficient_α_eV_Å": "under 0.05", "conduction_spin_splitting_meV": 0, "conduction_spin_splitting_coefficient_α_eV_Å": "under 0.05"}, "ground_state": {"method": "r²SCAN+rVV10", "program": "dft", "energy_above_hull_meV_per_atom": 0, "magnetic_order": "none"}, "notes_on_the_results": {"notes": ["Without the coupling, neither edge is a threefold level that lies clear of the other bands, so no split-off energy is given.", "Spins at the valence edge: the band's two branches lie within 1 meV of each other. Near Γ they have no splitting that is linear in k, or one with a coefficient under 0.05 eV Å.", "Spins at the conduction edge: the band's two branches lie within 1 meV of each other. Near Γ they have no splitting that is linear in k, or one with a coefficient under 0.05 eV Å. The fit gives about 0.041, which is too small to be resolved here."]}, "run_times": {"this_property": ["r²SCAN single point, 2 runs (14 atoms): 16 s (3×3×3 k-mesh) and 38 s (5×5×5 k-mesh) on 4 vCPUs (Intel Xeon).", "r²SCAN single point with band energies, 2 runs (14 atoms, 3×3×3 k-mesh): 18 s (bands at 6 k-points) and 74 s (bands at 38 k-points) on 4 vCPUs (Intel Xeon).", "r²SCAN+SOC single point with band energies (14 atoms, 3×3×3 k-mesh, with a search for the band edges over many further k-points): 5.8 min on 16 vCPUs (Intel Xeon).", "Together these used 1.7 vCPU-hours."]}}